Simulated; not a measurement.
{"formula": "LaAuH", "space_group": "P4/nmm", "property": "electric field gradients and quadrupole couplings", "method": {"name": "r²SCAN", "program": "dft", "known_error": "These runs use's own PAW data, which differ from the ground state's."}, "notes": ["The gradients are for atoms at rest. Vzz is the tensor's principal value of largest size. A coupling is the size of eQVzz/h, for the isotope's tabulated quadrupole moment Q (Stone, IAEA, INDC(NDS)-0833, 2021).", "Spin–orbit coupling is left out, which can move the gradients at and beside Au. In our tests it moved some heavy elements' by next to nothing, and Bi's in Bi₂Se₃ by over half.", "Our tests had no ²H."], "caution": "Some of these results are doubtful; see the notes after them.", "values": {"sites": {"La": {"Vzz_1e21_V_per_m2": 0.65, "asymmetry": 0.0, "isotope": "139La", "quadrupole_coupling_size_MHz": 3.23, "highest_NQR_line_MHz": 0.692}, "Au": {"Vzz_1e21_V_per_m2": -4.79, "asymmetry": 0.0, "Vzz_axis": "along c (towards a neighbouring La)", "isotope": "197Au", "quadrupole_coupling_size_MHz": 63.3, "highest_NQR_line_MHz": 31.7}, "H": {"Vzz_1e21_V_per_m2": 0.01}}}, "structure": {"origin_choice": 2, "cell": {"a": 3.958, "c": 7.432}, "sites": [["La", "2c", 0.25, 0.25, 0.1915], ["Au", "2c", 0.25, 0.25, 0.611], ["H", "2a", 0.75, 0.25, 0]], "relaxed_in": "r²SCAN", "starting_structure": "a calculated one from the Open Quantum Materials Database"}, "ground_state": {"method": "r²SCAN", "program": "dft", "energy_above_hull_meV_per_atom": 0, "magnetic_order": "none"}, "notes_on_the_results": {"notes": ["At Au, a coarser mesh of k-points changes the gradient by 15%.", "By Löwdin's projections in the DFT code, Au's d orbitals hold 9.62 electrons, and dxy + dx²−y² − (dxz + dyz)/2 − dz² is +0.01, with z along the axis of Vzz. These counts move charge from anions to cations, so they compare only between sites with like neighbours, and to about 0.03 electron. A positive imbalance makes Vzz more positive, but uneven p orbitals, which aren't counted, often outweigh it.", "The gradient at Au is less sure than the known error says. Those of linear gold(I) were 11 to 38% too small, and those of square-planar gold(III) up to 1.9 mm/s off, most of all where the measured one is near zero.", "At La and H, a coarser mesh of k-points may change the gradient by up to a quarter, or by 0.04 × 10²¹ V/m² where it is small.", "At H the asymmetry comes out as 0.00, and 2H's coupling and highest NQR line as 0.0006 and 0.0004 MHz. Only Vzz is given as a value, and it shows only that the gradient is near zero, since in a metal so small a one may be mostly the k-mesh's noise."]}, "run_times": {"this_property": ["r²SCAN single point with electric field gradients (6 atoms, 3,388 k-points): 50 s on 4 vCPUs (Intel Xeon).", "r²SCAN single point with electric field gradients on a coarser k-mesh as a check (6 atoms, 1,536 k-points): 59 s on 4 vCPUs (Intel Xeon).", "r²SCAN single point (6 atoms, 810 k-points): 7 s on 4 vCPUs (AMD EPYC).", "Together these used 7.7 vCPU-minutes."]}}